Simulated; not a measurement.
{"formula": "C9H20N2O4", "space_group": "Cmc2_1", "property": "band gap", "method": {"name": "HSE06, without phonons or spin–orbit coupling, but for the values that name the coupling", "program": "dft", "known_error": "In our tests on crystals of molecules or rare-gas atoms, HSE06's gap was 2 to 4.6 eV narrower than our G₀W₀'s and 3.8 narrower than one measured band gap, though 0.3 above one edge of absorption."}, "notes": ["The nitrate ion also absorbs light near 4.1 eV, by an excitation within the ion, which a band gap leaves out (in water at 303 nm: Holliman et al., 2017, Sci. Rep. 7, 11105).", "HSE06's band edges were sought on its k-mesh, at points where the ground state's bands lie at or near their edges, and where its own levels pointed to a narrower gap. So a place that symmetry doesn't fix is usually taken from those bands, and is only rough.", "Coordinates of k are in the reciprocal axes of the conventional cell."], "structure": {"cell": {"a": 11.276, "b": 10.3, "c": 9.467}, "sites": [["C", "4a", 0, 0.1532, 0], ["C", "8b", 0.11, 0.124, 0.0879], ["C", "8b", 0.1171, 0.2066, 0.2217], ["C", "8b", 0.1439, 0.3491, 0.1914], ["C", "8b", 0.2094, 0.1535, 0.3243], ["H", "4a", 0, 0.1004, 0.3436], ["H", "4a", 0, 0.129, 0.7911], ["H", "4a", 0, 0.2546, 0.966], ["H", "4a", 0, 0.2582, 0.3836], ["H", "8b", 0.0917, 0.3907, 0.1058], ["H", "8b", 0.1085, 0.0208, 0.1161], ["H", "8b", 0.1291, 0.4084, 0.2852], ["H", "8b", 0.1902, 0.1406, 0.0255], ["H", "8b", 0.1917, 0.0521, 0.3499], ["H", "8b", 0.208, 0.2095, 0.4223], ["H", "8b", 0.2021, 0.3393, 0.7788], ["H", "8b", 0.2374, 0.3567, 0.1626], ["O", "4a", 0, 0.0739, 0.8762], ["O", "4a", 0, 0.1944, 0.6224], ["O", "4a", 0, 0.3728, 0.7455], ["O", "4a", 0, 0.3815, 0.5161], ["N", "4a", 0, 0.1927, 0.2997], ["N", "4a", 0, 0.3177, 0.6295]], "relaxed_in": "r²SCAN+rVV10", "starting_structure": "a measured one from the Crystallography Open Database"}, "values": {"band_gap_eV": 5.64, "gap_type": "direct", "valence_top_at": "near k = (0.67, 0, 0)", "conduction_bottom_at": "near k = (0.67, 0, 0)", "least_direct_gap_eV": 5.64, "band_gap_with_spin_orbit_eV": 5.64}, "ground_state": {"method": "r²SCAN+rVV10", "program": "dft", "energy_above_hull_meV_per_atom": 210, "band_gap_eV": 4.14, "magnetic_order": "none"}, "notes_on_the_results": {"notes": ["The valence bands are as high at a point near k = (0.33, 0, 0.33), to within 0.01 eV.", "Spin–orbit coupling doesn't change the gap in r²SCAN on this structure, and so is taken not to change HSE06's.", "The remaining notes are on the crystal's structure and ground state.", "Its volume ends 7% smaller than in the measured structure from which it began. The calculation leaves out thermal and zero-point expansion."]}, "run_times": {"this_property": ["HSE06 single point with band energies (70 atoms, 16 k-points, bands at 5 k-points): 46 s on 16 vCPUs (AMD EPYC).", "r²SCAN single point (70 atoms, 16 k-points): 24 s on 4 vCPUs (Intel Xeon).", "r²SCAN single point (70 atoms, 72 k-points): 17 s on 16 vCPUs (Intel Xeon).", "r²SCAN single point with band energies, 2 runs (70 atoms, 16 k-points): 12 s (bands at 18 k-points) and 15 s (bands at 44 k-points) on 16 vCPUs (AMD EPYC).", "r²SCAN+SOC single point with band energies (70 atoms, 16 k-points, with a search for the band edges over many further k-points): 96 s on 16 vCPUs (AMD EPYC).", "Together these used 51 vCPU-minutes.", "Of these, the runs added for a study of the band edges with spin–orbit coupling (methods run: r²SCAN, r²SCAN+SOC) used 39 vCPU-minutes.", "A calculation may also rest on runs that weren't added for it."]}}